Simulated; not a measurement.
{"formula": "Mg3Ni5O8", "space_group": "R-3m", "property": "quasiparticle band gap", "method": {"name": "G₀W₀ from r²SCAN, without phonons or spin–orbit coupling, but for the values that name the coupling", "program": "VASP 6.6.1", "known_error": "In our tests on 16 magnetic insulators of 3d metals, G₀W₀ from r²SCAN missed the measured gap, mostly an optical one, by 0.35 eV on average and by 1.1 at worst, and was usually too narrow."}, "notes": ["The d orbitals of Ni are filled as in the ground state, but neither r²SCAN nor G₀W₀ has a U.", "The least direct gap is taken within one spin.", "Excitations within a partly filled d shell can absorb light far below this gap.", "VASP gives the quasiparticle levels, in the ground state's magnetic order, and our own scripts extrapolate them in k-points and basis and interpolate them between k-points.", "Coordinates of k are in the reciprocal axes of the conventional cell.", "The remaining notes are on the crystal's structure and ground state.", "r²SCAN+U can choose the wrong magnetic order, or give one to a crystal that really has none."], "values": {"band_gap_eV": 4.19, "gap_type": "indirect, but nearly direct", "valence_top_at": "Γ", "conduction_bottom_at": "zone-boundary point k = (0, 0.5, 1)", "least_direct_gap_eV": 4.25, "least_direct_gap_at": "Γ", "numerical_error_eV": 0.16, "band_gap_with_spin_orbit_eV": 4.18, "band_gap_in_r²SCAN_eV": 2.33, "distance_between_the_two_spins'_valence_tops_eV": 0.0, "distance_between_the_two_spins'_conduction_bottoms_eV": 0.18, "quasiparticle_weight_at_valence_top": 0.71, "quasiparticle_weight_at_conduction_bottom": 0.66}, "structure": {"cell": {"a": 5.945, "c": 14.472}, "sites": [["Mg", "9d", 0.5, 0, 0.5], ["Ni", "3a", 0, 0, 0], ["Ni", "3b", 0, 0, 0.5], ["Ni", "9e", 0.5, 0, 0], ["O", "6c", 0, 0, 0.2488], ["O", "18h", 0.1662, 0.8338, 0.0838]], "relaxed_in": "r²SCAN+U (U = 2.4 eV on Ni)", "starting_structure": "a calculated one from the Alexandria database"}, "ground_state": {"method": "r²SCAN+U", "program": "our DFT code", "energy_above_hull_meV_per_atom": 9, "band_gap_eV": 3.45, "magnetic_order": "ferrimagnetic"}, "notes_on_the_results": {"notes": ["Both edges belong to the majority spin.", "The two spins' valence tops are level, and the conduction bottom of the majority spin lies 0.18 eV below the other spin's. So either spin may have the valence top and the conduction bottom, whichever is named here. The two bottoms lie 0.02 eV apart in r²SCAN+U and 0.00 eV apart in r²SCAN.", "By their charge within the atoms' spheres, the states at the top are 52% Ni d and 40% O p, and those at the bottom 81% Ni d. Those at the other spin's bottom are 80% Ni d. In these runs r²SCAN's own gap is 2.33 eV. The electrons' permittivity ε∞, in the RPA on r²SCAN's orbitals, is 4.9 on the finest mesh, and 4.6 on the one before. The quasiparticles' weights Z are 0.71 at the top and 0.66 at the bottom.", "Convergence: meshes of 4 and 8 k-points, with the screening and the empty bands cut off at 100 eV, put the two edge states 4.48 eV apart. Extrapolating the mesh changes that by +0.08 eV, and extrapolating the basis by −0.37 eV. These steps are numerical, and only their sum is G₀W₀'s gap. The basis's effect was found on a coarse mesh, with cutoffs of up to 370 eV, and carried to these states by a fit on their orbitals. The gap's numerical error is about ±0.16 eV, mostly from the k-mesh. The error of the conduction bottoms' distance is about ±0.23 eV.", "With spin–orbit coupling and the spins along c, the gap is 4.18 eV and the two spins' conduction bottoms lie 0.18 eV apart. The shifts are those of like states in self-consistent r²SCAN+U, at the edges' k-points and others near them in energy. That run has a U of 4 eV, starts from the collinear filling of the d orbitals, and tries no other."]}, "run_times": {"this_property": ["VASP, G₀W₀@r²SCAN quasiparticle energies with ground states in r²SCAN+U and r²SCAN, 2 runs (16 atoms, 416 bands, 100 eV screening cutoff, spin-polarised): 3.0 min (4 k-points) and 8.0 min (2×2×2 k-mesh) on 16 vCPUs.", "VASP, G₀W₀@r²SCAN quasiparticle energies with ground states in r²SCAN+U and r²SCAN, 2 runs (16 atoms, 4 k-points, spin-polarised): 18 min (1,504 bands, 260 eV screening cutoff) and 86 min (2,464 bands, 370 eV screening cutoff) on 32 vCPUs (AMD EPYC).", "VASP, r²SCAN+U band energies with and without spin–orbit coupling, including ground states in r²SCAN+U and r²SCAN (16 atoms, 4 k-points, spin-polarised): 5.7 min on 16 vCPUs (Intel Xeon).", "Together these used 60 vCPU-hours."]}}